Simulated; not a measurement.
{"formula": "Hg(AsF6)Cl", "space_group": "C2", "property": "effective masses", "method": {"name": "r²SCAN without spin–orbit coupling or phonons, as the bare bands' conductivity masses, averaged over each edge's carriers at 300 K", "program": "The DFT code and BoltzTraP2 26.3.1", "known_error": "We have no test on bands as narrow as its holes', whose masses depend strongly on the functional, and whose real carriers often hop as small polarons, while in our tests the electrons' masses of 12 semiconductors were 8% off HSE06's."}, "notes": ["A carrier's mass is the harmonic mean over directions.", "The distance to the next band is the least at one k-point, among the states within 0.1 eV of the edge.", "Values are capped at 50 mₑ. A heavier mass is only rough, and the interpolation's noise can make it far too light.", "Coordinates of k are in the reciprocal axes of the conventional cell.", "The remaining notes are on the crystal's structure and ground state.", "The gap of a halide in r²SCAN is typically 25 to 35% too narrow, by our tests."], "structure": {"cell": {"a": 7.984, "b": 8.277, "c": 4.524, "beta": 103.69}, "sites": [["Hg", "2a", 0, 0, 0], ["As", "2a", 0, 0.5805, 0], ["Cl", "2b", 0, 0.1085, 0.5], ["F", "4c", 0.0956, 0.7374, 0.249], ["F", "4c", 0.101, 0.4371, 0.2533], ["F", "4c", 0.1777, 0.5866, 0.8372]], "relaxed_in": "r²SCAN", "starting_structure": "a calculated one from the Alexandria database"}, "values": {"electron_mass_mₑ": 0.49, "electron_masses_by_direction_mₑ": {"along c": 0.22, "along b": 1.1, "normal to the bc plane": 1.4}, "electron_density_of_states_mass_mₑ": 0.67, "effective_density_of_conduction_states_at_300_K_per_cm3": 1.4e+19, "conduction_bottom_at": "Γ", "distance_to_the_next_conduction_band_eV": 3.38, "hole_mass_mₑ": 5.8, "hole_masses_by_direction_mₑ": {"along c": 2.0, "normal to the bc plane": "over 50", "along b": "over 50"}, "hole_density_of_states_mass_mₑ": 15, "effective_density_of_valence_states_at_300_K_per_cm3": 1.5e+21, "valence_top_at": "zone-boundary point k = (0.5, 0.5, −0.5)", "distance_to_the_next_valence_band_eV": 0.35}, "ground_state": {"method": "r²SCAN", "program": "dft", "energy_above_hull_meV_per_atom": 0, "magnetic_order": "none"}, "notes_on_the_results": {"notes": ["Holes, whose edge lies at the zone-boundary point k = (0.5, 0.5, −0.5): 2.01 mₑ along c, 64 normal to the bc plane and 890 along b, with a harmonic mean of 5.84. Their density-of-states mass, with all bands and valleys, is 15.4 mₑ. At the edge's own wavevector, the next band lies 0.74 eV lower. Among the states within 0.1 eV of the edge, that vertical distance falls to about 0.35 eV.", "The remaining notes are on the crystal's structure and ground state.", "The crystal's relaxation began in space group P1 with 9 atoms in the primitive cell, and ended within 0.03 Å of the higher symmetry of space group C2."]}, "run_times": {"this_property": ["r²SCAN single point with band energies, 5 runs (9 atoms, 72 k-points): from 7 s (bands at 260 k-points) to 15 s (bands at 320 k-points) on 16 vCPUs, summing to 59 s.", "r²SCAN single point with band energies (9 atoms, 72 k-points, bands at 1 k-point): 13 s on 4 vCPUs (Intel Xeon).", "BoltzTraP2, band interpolation and Boltzmann transport (9 atoms, 3 bands, 711 irreducible k-points): 14 s on 4 vCPUs (AMD EPYC).", "Together these used 18 vCPU-minutes."]}}